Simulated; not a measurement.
{"formula": "CsTl3Se2", "space_group": "C2/m", "property": "relaxed structure and formation energy", "method": {"name": "r²SCAN+rVV10", "program": "our DFT code"}, "notes": ["The values with spin–orbit coupling rest on a further run, with no atom moved. All the others leave it out. In our tests on six compounds, our DFT code and VASP differed by 0.01 eV per atom on average in the coupling's effect on the formation energy.", "The hull is built from a list of measured and predicted phases of these elements, in the same method. Most of those were relaxed by a learned potential and then loosely by DFT, which in a few left the potential's cell as it was.", "Without spin–orbit coupling, which lowers free atoms of Tl, Pb, Bi and Po, the cohesive energy is too high.", "A label such as Tl1 counts that element's sites, in the structure's order.", "The formation energy is relative to bcc Cs, hcp Tl and trigonal Se.", "Our list of phases has no other structure of this formula, so none was compared.", "Without spin–orbit coupling, a narrow gap in r²SCAN+rVV10 of a compound of Sb, Te, Hg or Tl can be too wide as well as too narrow."], "structure": {"cell": {"a": 19.009, "b": 4.328, "c": 10.511, "beta": 105.28}, "sites": [["Cs", "4i", 0.0964, 0, 0.1481], ["Tl", "4i", 0.0607, 0, 0.658], ["Tl", "4i", 0.2863, 0, 0.1165], ["Tl", "4i", 0.3409, 0, 0.5024], ["Se", "4i", 0.2368, 0, 0.6826], ["Se", "4i", 0.4391, 0, 0.1483]], "relaxed_in": "r²SCAN+rVV10", "before_relaxation": {"source": "a calculated one from the Alexandria database", "space_group": "C2/m", "cell": {"a": 19.554, "b": 4.455, "c": 10.715, "beta": 103.99}, "sites": [["Cs", "4i", 0.0959, 0, 0.1389], ["Tl", "4i", 0.0635, 0, 0.6562], ["Tl", "4i", 0.29, 0, 0.1176], ["Tl", "4i", 0.3332, 0, 0.4919], ["Se", "4i", 0.2404, 0, 0.6918], ["Se", "4i", 0.442, 0, 0.1569]]}}, "values": {"formation_energy_eV_per_atom": -0.672, "energy_above_hull_meV_per_atom": 13, "cohesive_energy_eV_per_atom": 2.88, "band_gap_eV": 0.86, "gap_is_direct": false, "least_direct_gap_eV": 1.42, "density_g_per_cm3": 7.2, "volume_Å3_per_atom": 34.76, "magnetic_order": "none", "formation_energy_with_spin_orbit_eV_per_atom": -0.63, "band_gap_with_spin_orbit_eV": 0.81, "least_direct_gap_with_spin_orbit_eV": 1.3, "dimensions_of_bonding": 3, "is_polar": false, "nearest_neighbours_Å": {"Tl–Se": 2.83, "Cs–Se": 3.69}, "neighbours": {"Cs": "6 Se (2 at 3.69, 2 at 3.71 and 2 at 3.86 Å) and 1 Tl at 3.71 Å [distorted CsSe₆ trigonal prism]", "Tl1": "3 Se (2 at 2.97 and 1 at 3.29 Å) and 3 Tl (1 at 3.51 and 2 at 3.56 Å)", "Tl2": "3 Se (1 at 2.83 and 2 at 3.14 Å) and 2 Tl at 3.29 Å [TlSe₃, with angles of 87 and 104°]", "Tl3": "3 Se (2 at 3.02 and 1 at 3.08 Å) and 2 Tl at 3.56 Å [TlSe₃, with angles of 91 and 96°]", "Se1": "6 Tl at 3.02 to 3.29 Å and 2 Cs at 3.86 Å", "Se2": "3 Tl (1 at 2.83 and 2 at 2.97 Å) and 4 Cs (2 at 3.69 and 2 at 3.71 Å)"}, "lowest_mixture_of_other_formulas": [{"formula": "Tl2Se", "space_group": "P3", "share_of_atoms": 0.5, "formation_energy_eV_per_atom": -0.424, "structure_is_by_analogy": true}, {"formula": "CsTlSe", "space_group": "C2/m", "share_of_atoms": 0.5, "formation_energy_eV_per_atom": -0.945, "structure_is_from": "our own calculations"}], "energy_above_that_mixture_meV_per_atom": 13}, "notes_on_the_results": {"notes": ["DFT reaches this structure both by itself and after a learned potential has taken the relaxation's first steps. No distortion of lower symmetry was looked for, except any that an order of spins or orbitals brings, so the crystal may be unstable against one.", "Through its 3 Se, Tl1 shares edges with 2 Tl, and corners with 5 Tl (Tl–Se–Tl 69 to 139°). Through its 3 Se, Tl2 shares edges with 3 Tl, and corners with 6 Tl (Tl–Se–Tl 87 to 143°). Through its 3 Se, Tl3 shares edges with 3 Tl, and corners with 9 Tl (Tl–Se–Tl 69 to 143°). That count leaves out Cs.", "No moments survive from a start with parallel spins.", "The band gap is indirect, from the zone-boundary point k = (0, 0, 0.5) to the zone-boundary point k = (0.5, 0.5, 0). The least direct gap lies at a point near k = (0.99, 0, −0.08). Here k is in the reciprocal axes of the conventional cell."], "on_the_method": {"known_error": "On compounds with a large volume per atom in our tests, it missed measured formation enthalpies by 0.06 eV per atom and volumes by 1.7% on average. Its competing phases and elements may have used any of our builds. Put on one zero, their energies agreed within 0.13 meV per atom in nine of ten, but about one magnetic run in fifty ended in another state."}}, "run_times": {"relaxation_and_ground_state": ["The learned potential PET-MAD, first guess at the structure, which DFT may not use (12 atoms): 15 s on 4 vCPUs (AMD EPYC).", "Our DFT code, r²SCAN+rVV10 single point, 3 runs (12 atoms): from 25 s (24 k-points, spin-polarised) to 30 s (36 k-points) on 4 vCPUs (Intel Xeon), summing to 81 s.", "Our DFT code, r²SCAN+rVV10 single point (12 atoms, 108 k-points): 9 s on 16 vCPUs (Intel Xeon).", "Our DFT code, r²SCAN+rVV10 relaxation, 2 runs (12 atoms): 16 s (15 k-points, 6 steps) and 26 s (24 k-points, 9 steps) on 16 vCPUs (Intel Xeon).", "Our DFT code, r²SCAN+rVV10 single point with band energies, 3 runs (12 atoms, 60 k-points): from 13 s (bands at 26 k-points) to 36 s (bands at 139 k-points) on 16 vCPUs (Intel Xeon), summing to 67 s.", "Our DFT code, r²SCAN+rVV10+SOC single point with band energies (12 atoms, 36 k-points, bands at 12 k-points): 18 s on 16 vCPUs (Intel Xeon).", "Together these used 43 vCPU-minutes."]}}